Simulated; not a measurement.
{"formula": "NaAlSiO4", "space_group": "Pca2_1", "property": "point defect", "of": {"defect": "Na vacancy", "site": ["Na", "4a", 0.0243, 0.0487, 0]}, "method": {"name": "HSE06 supercell at one k-point, with the atoms held where r²SCAN left them after a search in PBEsol, and corrected for its size", "program": "VASP 6.6.1, with our DFT code for the band gap and the permittivities, and pydefect 0.10.1 for the correction", "known_error": "This sort of defect wasn't checked systematically, but donors' levels deeper than 0.1 eV were 0.3 eV from measured ones on average, and anion vacancies' 0.5 eV; it binds localised holes less deeply than our study in r²SCAN, by up to 2 eV in the widest gaps."}, "notes": ["Charges from +1 to −1 were calculated, in a supercell of 112 atoms whose images lie 10.3 Å apart. There, at one mean-value k-point, away from Γ, VASP relaxed nine defect structures with PBEsol, and then, with r²SCAN, the best at each charge that the defect held. A relaxation stops, often at its first step in the second functional, once it is predicted to gain under 4 meV more in the first or 8 meV in the second, and that gain is counted. One that runs out of steps may have up to 50 meV left. The size correction (after Kumagai and Oba) uses a static permittivity of 4.6 to 5.6 by axis. Of two sites it is on the one that is lowest at a charge of −1, by 0.11 eV in PBEsol. Its other charges were started only there, and on another site its levels may differ.", "The remaining notes are on the crystal's structure and ground state.", "The gap in r²SCAN is typically 20 to 30% too narrow, by our tests."], "caution": "Some of these results are doubtful; see the notes after them.", "structure": {"cell": {"a": 10.259, "b": 5.16, "c": 13.999}, "sites": [["Na", "4a", 0.0243, 0.0487, 0], ["Na", "4a", 0.2123, 0.5582, 0.2476], ["Al", "4a", 0.0274, 0.9404, 0.7491], ["Al", "4a", 0.2203, 0.5472, -0.003], ["Si", "4a", 0.0312, 0.4412, 0.6224], ["Si", "4a", 0.2225, 0.0468, 0.3741], ["O", "4a", 0.0024, 0.856, 0.1515], ["O", "4a", -0.0075, 0.6241, 0.7124], ["O", "4a", 0.0575, 0.4882, 0.0296], ["O", "4a", 0.0708, 0.9875, 0.3482], ["O", "4a", 0.1837, 0.483, 0.5975], ["O", "4a", 0.1908, 0.9628, 0.7825], ["O", "4a", 0.2632, 0.8754, 0.4667], ["O", "4a", 0.2444, 0.3517, 0.3979]], "relaxed_in": "r²SCAN", "starting_structure": "a measured one from the Crystallography Open Database"}, "values": {"host_band_gap_eV": 6.52, "stable_charges": [0, -1], "further_charges_may_be_stable": true, "transition_levels": [{"charges": "0/-1", "above_valence_band_eV": 0.7, "below_conduction_band_eV": 5.82}]}, "ground_state": {"method": "r²SCAN", "program": "our DFT code", "energy_above_hull_meV_per_atom": 0, "magnetic_order": "none"}, "notes_on_the_results": {"notes": ["VASP then ran HSE06 on two of the defect's structures and on the perfect cell, with the atoms held. Those are the states that were stable in r²SCAN or might become so, and the hybrid hasn't tested any other charge. The valence-band top is the perfect cell's highest level, moved by r²SCAN's step from its k-point to the true top, and the gap of 6.5 eV is HSE06's by our DFT code.", "As the Fermi level rises through the gap, the defect's charge goes from 0 to −1. (0/−1) lies 0.70 eV above the valence-band top and 5.82 eV below the conduction-band bottom. No positive state was found to be stable in the gap (but no starting structure put a second hole into the first one's distortion).", "Counting from the valence-band top, the study from r²SCAN's energies, in the same gap, has (0/−1) at 1.95 eV. That study's energy at a charge of 0 isn't plain r²SCAN's, whose self-interaction tends to spread a carrier. The trapped hole's energy is taken from its orbital, as calculated in the same structure without that carrier.", "At a charge of −1, its 4 nearest O (at first 2.33 to 2.40 Å away) move about 0.15 Å outwards. At a charge of 0, with one unpaired electron and 62% of the atoms' spin on one O, its 4 nearest O (at first 2.33 to 2.40 Å away) move by 0.1 to 0.3 Å outwards.", "With self-interaction taken out, the study in r²SCAN traps a hole 1.95 eV from the valence-band top, at a charge of 0. Methods can differ by half an eV or more on such a carrier, even on one structure.", "HSE06 often makes so wide a gap too narrow, by a few tenths of an eV or, in the widest, by over 2 eV, so levels may lie further from one edge or both than is given, and one just inside the true gap may be missed."]}, "run_times": {"this_property": ["Our DFT code, r²SCAN single point (56 atoms, 16 k-points): 35 s on 4 vCPUs (AMD EPYC).", "Our DFT code, HSE06 single point (56 atoms, 8 k-points): 2.1 min on 32 vCPUs (AMD EPYC).", "Our DFT code, r²SCAN single point with band energies (56 atoms, 32 k-points, bands at 4 k-points): 24 s on 16 vCPUs (AMD EPYC).", "Our DFT code, r²SCAN DFPT Γ-point phonons, permittivity and Born charges with their ground state (56 atoms, 16 k-points, further k-points of its own for the field's response): 3.6 min on 16 vCPUs (AMD EPYC).", "pydefect, finite-size charge corrections, 16 runs: 2 to 4 s each on 4 vCPUs, summing to 48 s.", "Its runs, timed or not, include those on the perfect crystal, and the semilocal search for the defect's structures."]}}